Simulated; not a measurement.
{"formula": "Li4Pd2TlGe", "space_group": "P-4m2", "property": "relaxed structure and formation energy", "method": {"name": "r²SCAN", "program": "our DFT code", "known_error": "On alloys and other crystals with few anions or none in our tests, it missed measured formation enthalpies by 0.05 eV per atom and volumes by 1.5% on average. Its competing phases and elements may have used any of our builds. Put on one zero, their energies agreed within 0.13 meV per atom in nine of ten, but about one magnetic run in fifty ended in another state."}, "notes": ["A learned potential took the relaxation's first steps, and DFT finished it. No distortion of lower symmetry was looked for, except any that an order of spins or orbitals brings, so the crystal may be unstable against one.", "The values with spin–orbit coupling rest on a further run, with no atom moved. All the others leave it out. In our tests on six compounds, our DFT code and VASP differed by 0.01 eV per atom on average in the coupling's effect on the formation energy.", "The hull is built from a list of measured and predicted phases of these elements, in the same method. Most of those were relaxed by a learned potential and then loosely by DFT, which in a few left the potential's cell as it was.", "In our tests the cohesive energies of 22 transition metals missed by 0.4 eV per atom on average, and a compound carries its elements' errors in proportion.", "Without spin–orbit coupling, which lowers free atoms of Tl, Pb, Bi and Po, the cohesive energy is too high.", "The states at the Fermi level are averaged over about 0.1 eV.", "A label such as Li1 counts that element's sites, in the structure's order.", "Our list of phases has no other structure of this formula, so none was compared."], "values": {"formation_energy_eV_per_atom": -0.472, "energy_above_hull_meV_per_atom": 0, "cohesive_energy_eV_per_atom": 3.03, "band_gap_eV": 0.0, "states_at_fermi_level_per_eV_per_atom": 0.34, "unenhanced_sommerfeld_coefficient_mJ_per_K2_per_mol_of_atoms": 0.8, "density_g_per_cm3": 7.12, "volume_Å3_per_atom": 15.09, "magnetic_order": "none", "formation_energy_with_spin_orbit_eV_per_atom": -0.482, "band_gap_with_spin_orbit_eV": 0.0, "states_at_fermi_level_with_spin_orbit_per_eV_per_atom": 0.34, "dimensions_of_bonding": 3, "is_polar": false, "nearest_neighbours_Å": {"Li–Pd": 2.57, "Pd–Ge": 2.57, "Li–Li": 2.62, "Li–Tl": 2.78}, "neighbours": {"Li1": "4 Li at 2.78 Å, 4 Pd at 2.83 Å and 4 Tl at 3.06 Å", "Li2": "4 Pd at 2.57 Å and 4 Li at 2.62 Å", "Li3": "4 Li (2 at 2.62 and 2 at 2.78 Å), 2 Ge at 2.62 Å, 2 Tl at 2.78 Å and 5 Pd (1 at 2.87 and 4 at 3.06 Å)", "Pd": "9 Li at 2.57 to 3.06 Å, 2 Ge at 2.57 Å and 2 Tl at 2.83 Å", "Tl": "8 Li (4 at 2.78 and 4 at 3.06 Å) and 4 Pd at 2.83 Å", "Ge": "4 Pd at 2.57 Å and 4 Li at 2.62 Å [4 more Li at 3.06 Å]"}, "lowest_mixture_of_other_formulas": [{"formula": "Li2PdGe", "space_group": "F-43m", "share_of_atoms": 0.5, "formation_energy_eV_per_atom": -0.548, "structure_is_from": "the Materials Project"}, {"formula": "Li2PdTl", "space_group": "F-43m", "share_of_atoms": 0.5, "formation_energy_eV_per_atom": -0.389, "structure_is_by_analogy": true}], "energy_above_that_mixture_meV_per_atom": -4}, "structure": {"cell": {"a": 4.331, "c": 6.437}, "sites": [["Li", "1a", 0, 0, 0], ["Li", "1c", 0.5, 0.5, 0.5], ["Li", "2g", 0, 0.5, 0.2712], ["Pd", "2g", 0, 0.5, 0.7163], ["Tl", "1b", 0.5, 0.5, 0], ["Ge", "1d", 0, 0, 0.5]], "relaxed_in": "r²SCAN", "before_relaxation": {"source": "a calculated one from the Open Quantum Materials Database", "space_group": "P-4m2", "cell": {"a": 4.402, "c": 6.334}, "sites": [["Li", "1a", 0, 0, 0], ["Li", "1c", 0.5, 0.5, 0.5], ["Li", "2g", 0, 0.5, 0.2679], ["Pd", "2g", 0, 0.5, 0.7169], ["Tl", "1b", 0.5, 0.5, 0], ["Ge", "1d", 0, 0, 0.5]]}}, "notes_on_the_results": {"notes": ["The formation energy is relative to bcc Li, fcc Pd (ferromagnetic in r²SCAN, unlike the real metal; the moments lower that metal by about 10 meV per Pd atom), hcp Tl and diamond Ge.", "The relaxed crystal is itself among the listed phases, one from OQMD.", "No moments survive from a start with parallel spins."]}, "run_times": {"relaxation_and_ground_state": ["The learned potential PET-MAD, first guess at the structure, which DFT may not use (8 atoms): 13 s on 4 vCPUs (AMD EPYC).", "Our DFT code, r²SCAN single point, 4 runs (8 atoms): from 4 s (256 k-points, light settings) to 8 s (720 k-points) on 4 vCPUs (AMD EPYC), summing to 23 s.", "Our DFT code, r²SCAN relaxation (8 atoms, 288 k-points, 5 steps): 9 s on 4 vCPUs (AMD EPYC).", "Our DFT code, r²SCAN relaxation (8 atoms, 720 k-points, 5 steps): 6 s on 16 vCPUs (AMD EPYC).", "Our DFT code, r²SCAN single point with band energies (8 atoms, 384 k-points, bands at 186 k-points): 10 s on 4 vCPUs (AMD EPYC).", "Our DFT code, r²SCAN single point with density of states (8 atoms, 245 k-points, 1,960-point k-mesh for the density of states): 7 s on 4 vCPUs (AMD EPYC).", "Our DFT code, r²SCAN+SOC single point with density of states (8 atoms, 245 k-points, 1,960-point k-mesh for the density of states): 11 s on 16 vCPUs (AMD EPYC).", "Together these used 8.7 vCPU-minutes."]}}